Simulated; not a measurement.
{"formula": "ZrPd9Au2", "space_group": "P4/mmm", "property": "Mössbauer parameters", "of": {"nucleus": "197Au"}, "method": {"name": "r²SCAN", "program": "dft", "known_error": "Those of linear gold(I) were 11 to 38% too small, and those of square-planar gold(III) up to 1.9 mm/s off, most of all where the measured one is near zero."}, "notes": ["Spin–orbit coupling is left out, which can move the gradients at and beside Au. In our tests it moved some heavy elements' by next to nothing, and Bi's in Bi₂Se₃ by over half."], "structure": {"cell": {"a": 3.979, "c": 11.914}, "sites": [["Zr", "1a", 0, 0, 0], ["Pd", "1c", 0.5, 0.5, 0], ["Pd", "2e", 0, 0.5, 0.5], ["Pd", "2h", 0.5, 0.5, 0.3312], ["Pd", "4i", 0, 0.5, 0.1645], ["Au", "2g", 0, 0, 0.3357]], "relaxed_in": "r²SCAN", "starting_structure": "a calculated one from the Alexandria database"}, "values": {"sites": {"Au": {"isomer_shift_mm_per_s": null, "quadrupole_splitting_mm_per_s": 0.16, "Vzz_1e21_V_per_m2": 1.49, "asymmetry": 0, "Vzz_axis": "along c"}}}, "ground_state": {"method": "r²SCAN", "program": "dft", "energy_above_hull_meV_per_atom": 15, "magnetic_order": "none"}, "notes_on_the_results": {"notes": ["The parameters are for atoms at rest. Velocities are for the γ ray of 77.3 keV. The splitting has the sign of eQVzz, for the ground level's tabulated quadrupole moment Q of +547 mb (Stone, IAEA, INDC(NDS)-0833, 2021).", "At Au the isomer shift comes out as +1.17 mm/s.", "By Löwdin's projections in the DFT code, Au's d orbitals hold 9.71 electrons, and dxy + dx²−y² − (dxz + dyz)/2 − dz² is 0.00, with z along the axis of Vzz. These counts move charge from anions to cations, so they compare only between sites with like neighbours, and to about 0.03 electron. A positive imbalance makes Vzz more positive, but uneven p orbitals, which aren't counted, often outweigh it.", "The isomer shift is against a source in Pt, from the density at the nucleus by a straight line that is fitted to the measured shifts of 12 sites. It misses those by nearly a fifth of their range, so the shift isn't given as a value."]}, "run_times": {"this_property": ["r²SCAN single point with electric field gradients (12 atoms, 1,014 k-points): 5.3 min on 4 vCPUs (Intel Xeon).", "r²SCAN single point with electric field gradients on a coarser k-mesh as a check (12 atoms, 486 k-points): 22 s on 4 vCPUs (Intel Xeon).", "r²SCAN single point (12 atoms, 486 k-points): 44 s on 4 vCPUs (Intel Xeon).", "Together these used 26 vCPU-minutes."]}}